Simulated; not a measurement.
{"title": "On ScF₃(100) at its fivefold site, one Sc atom takes 2 NMe₃", "sort": "ligand addition", "process": "A model of a step in thermal atomic layer etching. Materials and reagents are varied systematically, so this pair needn't be a known or workable etch.", "surface": "ScF₃(100) at its fivefold site. The reacting atom is one of the top Sc atoms, chosen for its low coordination. It starts with 5 F as neighbours, of which no F is terminal.", "notation": "Each energy is that of its equation's right side less the left, so it's negative where energy is released. What isn't in square brackets is a gas. NMe₃ is trimethylamine.", "series": [{"series": "On fluorides and fluorinated surfaces, a metal atom takes 2 NMe₃", "what_changes": "the surface", "here": "ScF₃(100) at its fivefold site"}, {"series": "On ScF₃(100) at its fivefold site, one Sc atom takes 2 of a neutral base", "what_changes": "the ligand", "here": "NMe₃"}, {"series": "On ScF₃(100) at its fivefold site, one Sc atom takes one NMe₃ after another", "what_changes": "their number", "here": 2}], "method": {"slab": "The slab was cut from the crystal, at r²SCAN+rVV10's lattice, as a stoichiometric and nonpolar one whose ending the learned potential PET-MAD chose. Both its sides were relaxed in r²SCAN+rVV10 before its lowest atoms were held. For this record DFT relaxed all but the 35 held atoms of the slab's 120 (Sc₃₀F₉₀), in a periodic cell of 12.72 by 12.72 Å at 90° (1.62 nm²) that is 32.5 Å high.", "dft": "Plane-wave PAW DFT in our DFT code, with a cutoff of 570 eV (around which the plane waves fade out), the Γ point alone, Gaussian smearing of 0.02 eV and a dipole correction. Each gas is one molecule in a box, at the same cutoff. Structures were converged on r²SCAN+rVV10's own forces, to 0.03 eV/Å unless a doubt says otherwise, by our optimiser, in which a learned potential only chooses the next point. Each energy is then a single point with a search for lower electronic states, magnetic ones included. The values in HSE06-D3(BJ), rev-vdW-DF2, RPBE and ωB97M-V are such single points on r²SCAN+rVV10's structures, and not those methods' own minima or saddles. RPBE has no dispersion term, so can put a state that dispersion binds, as it does a large adsorbed molecule, far too high.", "search": "Each changed surface was searched with the potential PET-MAD-S 1.6, learned from r²SCAN without spin, with D3(BJ) added, in 144 to 624 relaxations from random starts, short hot dynamics, ligands placed anew and hops of anions. Only forms in which every ligand is whole and bonded to the reacting atom, and no other metal atom has moved by over 1.6 Å, were counted. Those counts include a deeper search, from new starts and with more moves of anions, for the surface with 2 NMe₃ on its Sc atom and the surface without its Sc atom and 3 F. The vacancy was also searched without the limit on moves. More starts were then made from these states' forms and their relatives' (with other ligands, or more or fewer, on this slab or a like one), and most were first relaxed and ranked with a second learned potential. Such a start led DFT to the given form of [the surface without its Sc atom and 3 F] and [the surface without its Sc atom and 3 F, with its other metal atoms free to change sites]. This record's counts and times leave out that ranking, and the starts that weren't kept. Molecules' shapes and spins were searched with the learned potential OrbMol-v2. DFT relaxed the lowest one or few of each, and its own lowest is given. A lower form may exist.", "crystal": "The bulk crystal is ScF₃ in the space group Pm-3m, relaxed in r²SCAN+rVV10, with a 5×5×5 mesh of k-points."}, "known_errors": ["This sort of step hasn't been checked against measurements on surfaces.", "A search with twice the effort and another seed led DFT to a form of one of the changed surfaces over 0.1 eV lower in 11 of 46 repeated cases (by up to 1.33 eV). Those repeats were made without any deeper search. On halides, slabs with 1.5 to 2.1 times the atoms changed 12 cases' energies by 0.076 eV on average (2.1% of their mean size), and by at most 0.22. VASP, on the same structures and where it found the same total moments, changed 26 cases' energies by 0.035 eV on average (1.3% of their mean size), and by at most 0.18. A finer k-mesh changed 24 cases' energies by 0.007 eV on average (0.2% of their mean size), and by at most 0.08.", "With two or more ligands on the atom, one search alone can miss a far lower form. ", "Molecules and crystals passed our check of the changes between like cases, against measured or tabulated enthalpies, which include the vibrations that these energies lack. r²SCAN+rVV10's mean errors, with their shares of the enthalpies' mean size, were 0.17 eV (5%) for 19 sublimations of halides, 0.10 eV (9%) for 13 gaseous dimers and adducts, 0.31 eV (33%) for 9 gas reactions that each exchange two to four F for Cl (half of it from InF₃ alone) and 0.33 eV (35%) for 4 reactions that form gaseous acetylacetonates. In the first two groups its values mostly lie above the enthalpies. On r²SCAN+rVV10's structures the four shares were 4, 8, 50 and 52% in HSE06-D3(BJ); 11, 10, 39 and 46% in rev-vdW-DF2; 43, 42, 41 and 53% in RPBE; 4, 5, 35 and 24% in ωB97M-V.", "Energies are electronic ones, extrapolated to no smearing, with no zero-point, thermal or entropy terms and no spin–orbit coupling. They hold for this slab and coverage, and the slab's size wasn't varied for this case.", "These are differences between minima. No barrier was calculated, nor any decomposition of the ligands, and each gas is the one written molecule, though some would condense or form larger ones."], "doubts": ["Some of these results are doubtful; see the notes after them."], "values": [{"quantity": "energy to take up the last ligand", "definition": "[the surface with 1 NMe₃ on its Sc atom] + NMe₃ → [the surface with 2 NMe₃ on its Sc atom]", "eV": {"r²SCAN+rVV10": 0.34, "HSE06-D3(BJ)": 0.96, "rev-vdW-DF2": 0.71, "RPBE": 2.22, "ωB97M-V": 0.49}, "agreement": "The 4 methods with dispersion agree on the sign, and span 0.62 eV, or 182% of r²SCAN+rVV10's value. RPBE, without dispersion, has the same sign as r²SCAN+rVV10."}, {"quantity": "energy for the atom to leave with its ligands", "definition": "[the surface with 2 NMe₃ on its Sc atom] → [the surface without its Sc atom and 3 F] + ScF₃(NMe₃)₂", "eV": {"r²SCAN+rVV10": 3.51, "HSE06-D3(BJ)": 3.48, "rev-vdW-DF2": 2.9, "RPBE": 1.05, "ωB97M-V": 3.48}, "agreement": "The 4 methods with dispersion agree on the sign, and span 0.61 eV, or 17% of r²SCAN+rVV10's value. RPBE, without dispersion, has the same sign as r²SCAN+rVV10."}, {"quantity": "energy for the atom to leave as its plain halide", "definition": "[the starting surface] → [the surface without its Sc atom and 3 F] + ScF₃", "eV": {"r²SCAN+rVV10": 5.04, "HSE06-D3(BJ)": 5.53, "rev-vdW-DF2": 4.78, "RPBE": 4.57, "ωB97M-V": 5.09}, "agreement": "The 4 methods with dispersion agree on the sign, and span 0.75 eV, or 15% of r²SCAN+rVV10's value. RPBE, without dispersion, has the same sign as r²SCAN+rVV10."}, {"quantity": "energy of the whole removal from this site", "definition": "[the starting surface] + 2 NMe₃ → [the surface without its Sc atom and 3 F] + ScF₃(NMe₃)₂", "eV": {"r²SCAN+rVV10": 2.06, "HSE06-D3(BJ)": 2.74, "rev-vdW-DF2": 2.09, "RPBE": 2.72, "ωB97M-V": 2.15}, "agreement": "The 4 methods with dispersion agree on the sign, and span 0.68 eV, or 33% of r²SCAN+rVV10's value. RPBE, without dispersion, has the same sign as r²SCAN+rVV10."}, {"quantity": "energy of the vacancy's healing", "definition": "[the surface without its Sc atom and 3 F] → [the surface without its Sc atom and 3 F, with its other metal atoms free to change sites]", "eV": {"r²SCAN+rVV10": -0.47, "HSE06-D3(BJ)": -0.46, "rev-vdW-DF2": -0.44, "ωB97M-V": -0.5}}, {"quantity": "energy of the whole removal from the bulk crystal", "definition": "[one Sc atom's share of the bulk crystal] + 2 NMe₃ → ScF₃(NMe₃)₂", "eV": {"r²SCAN+rVV10": 0.78, "HSE06-D3(BJ)": 0.91, "rev-vdW-DF2": 0.58, "RPBE": 0.63, "ωB97M-V": 0.85}, "agreement": "The 4 methods with dispersion agree on the sign, and span 0.33 eV, or 42% of r²SCAN+rVV10's value. RPBE, without dispersion, has the same sign as r²SCAN+rVV10."}], "notes": ["In the search for the surface with 2 NMe₃ on its Sc atom, the learned potential met a form 2.12 eV below its own lowest, in which a ligand was no longer bonded to the reacting atom, and which DFT didn't calculate. That form was passed over, so the state may be metastable.", "With 2 NMe₃, the Sc atom has moved 4.0 Å from its site, and is already partly removed.", "In r²SCAN+rVV10 the last NMe₃'s uptake costs energy. Only forms that hold it on this Sc atom were counted, so that state may be a forced one, whose energy includes the cost of opening the site, or a lower form was missed. The bonds that tie the atom to the surface fall from 5 to 3.", "The energies of leaving and removal are to the vacancy at the atom's own site. Adding the energy of healing gives them once its neighbours have moved. The healed form includes a wider rearrangement of the slab."], "states": {"about": "All of these are r²SCAN+rVV10's, unless a key names another method. An atom's number is its place in the cell, and a bonded neighbour is any atom within about 1.3 times the sum of the covalent radii. A slab's gap and edges are those of the whole thin slab at its k-points, surface states and underside included, so they aren't the material's own. Where a molecule has no bound empty level, its LUMO is a state of its box. The dipole is the whole cell's, and is positive where its positive end is on top. Numbers differ from state to state. Positions are those of the reacting atom, its ligands and their bonded neighbours, or of the atoms around a vacancy, with the vacuum along +z.", "each": [{"state": "the starting surface", "formula": "Sc₃₀F₉₀", "bonded_neighbours_Å": {"Sc23": "F70 1.92, F97 1.98, F98 1.99, F99 1.99, F92 1.99"}, "bonds_that_tie_it_to_the_surface_Å": {"Sc23": [1.92, 1.98, 1.99, 1.99, 1.99]}, "bader_charges_e": {"Sc23": 2.27}, "gap_eV": {"r²SCAN+rVV10": 5.96, "HSE06-D3(BJ)": 7.66}, "band_edges_from_the_vacuum_eV": {"r²SCAN+rVV10": {"highest_filled": -10.08, "lowest_empty": -4.12}, "HSE06-D3(BJ)": {"highest_filled": -11.18, "lowest_empty": -3.52}}, "dipole_e_Å": 0.01, "positions_Å": "Sc23 8.91 1.27 15.91; F70 8.82 1.41 13.99; F92 10.78 0.63 16.08; F97 9.55 3.12 16.28; F98 7.06 1.87 16.30; F99 8.31 -0.61 16.11"}, {"state": "the surface with 1 NMe₃ on its Sc atom", "formula": "Sc₃₀C₃H₉NF₉₀", "other_starts_relaxed_by_dft_lie_higher_by_eV": [0.04], "bonded_neighbours_Å": {"Sc23": "F92 2.01, F99 2.01, F98 2.02, F97 2.02, F70 2.03, N121 2.33"}, "bonds_that_tie_it_to_the_surface_Å": {"Sc23": [2.01, 2.01, 2.02, 2.02, 2.03]}, "ligands'_bonds_to_metal_atoms_Å": ["NMe₃: N121–Sc23 2.33"], "rise_from_its_starting_place_Å": 0.19, "bader_charges_e": {"Sc23": 2.26, "N121": -1.11, "sum over the ligands": 0.13}, "gap_eV": {"r²SCAN+rVV10": 4.21, "HSE06-D3(BJ)": 5.57}, "dipole_e_Å": 0.6}, {"state": "the surface with 2 NMe₃ on its Sc atom", "formula": "Sc₃₀C₆H₁₈N₂F₉₀", "other_starts_relaxed_by_dft_lie_higher_by_eV": [0.05, 0.21, 0.3], "bonded_neighbours_Å": {"Sc23": "F92 1.86, F103 2.03, F97 2.11, F98 2.15, N121 2.26, N134 2.36"}, "bonds_that_tie_it_to_the_surface_Å": {"Sc23": [2.03, 2.11, 2.15]}, "ligands'_bonds_to_metal_atoms_Å": ["NMe₃: N121–Sc23 2.26", "NMe₃: N134–Sc23 2.36"], "rise_from_its_starting_place_Å": 2.04, "bader_charges_e": {"Sc23": 2.16, "N121": -1.1, "N134": -1.09, "sum over the ligands": 0.27}, "gap_eV": {"r²SCAN+rVV10": 4.21, "HSE06-D3(BJ)": 5.59}, "band_edges_from_the_vacuum_eV": {"r²SCAN+rVV10": {"highest_filled": -7.04, "lowest_empty": -2.84}, "HSE06-D3(BJ)": {"highest_filled": -7.78, "lowest_empty": -2.18}}, "dipole_e_Å": 1.22, "positions_Å": "Sc23 7.38 4.30 17.94; F92 8.32 4.38 19.55; F97 9.17 4.85 16.97; F98 5.71 3.35 16.98; F103 6.75 5.93 16.90; N121 8.24 2.23 17.68; C122 7.43 1.40 18.60; C123 9.65 2.15 18.10; C124 8.14 1.79 16.28; H125 6.39 1.40 18.30; H126 7.79 0.37 18.60; H127 7.53 1.82 19.61; H128 9.97 1.11 18.12; H129 10.27 2.70 17.40; H130 9.76 2.59 19.09; H131 8.73 0.88 16.13; H132 8.52 2.59 15.63; H133 7.11 1.58 16.02; N134 5.69 5.05 19.41; C135 5.61 4.16 20.58; C136 4.35 5.17 18.81; C137 6.13 6.39 19.86; H138 5.31 3.16 20.25; H139 4.85 4.52 21.29; H140 6.57 4.10 21.07; H141 3.68 5.73 19.47; H142 4.42 5.71 17.86; H143 3.94 4.18 18.63; H144 7.13 6.33 20.27; H145 6.11 7.08 19.02; H146 5.44 6.77 20.62"}, {"state": "NMe₃", "formula": "C₃H₉N", "bader_charges_e": {"N1": -1.03}}, {"state": "the surface without its Sc atom and 3 F", "formula": "Sc₂₉F₈₇", "other_starts_relaxed_by_dft_lie_higher_by_eV": [0.4, 0.5, 0.62, 0.79], "bonded_neighbours_Å": {"Sc13": "F39 1.91, F69 2.00, F68 2.00, F70 2.00, F61 2.01", "Sc25": "F100 1.99, F109 2.03, F77 2.04, F90 2.04, F99 2.08, F101 2.21", "Sc23": "F97 2.00, F108 2.01, F95 2.02, F71 2.03, F92 2.11, F96 2.16", "Sc24": "F74 1.98, F98 2.00, F94 2.00, F108 2.13, F97 2.13, F99 2.14", "Sc28": "F86 2.00, F105 2.01, F106 2.03, F89 2.04, F109 2.11, F100 2.14", "F95": "Sc23 2.02, Sc22 2.11", "F90": "Sc25 2.04, Sc29 2.09"}, "gap_eV": {"r²SCAN+rVV10": 5.6, "HSE06-D3(BJ)": 7.32}, "dipole_e_Å": 0.18, "positions_Å": "Sc13 8.92 1.25 11.89; Sc23 7.74 -3.77 15.88; Sc24 6.18 -6.68 15.83; Sc25 3.96 2.60 15.89; Sc28 1.01 4.07 15.81; F90 2.55 1.25 15.30; F95 9.05 -5.18 15.27"}, {"state": "ScF₃(NMe₃)₂", "formula": "ScC₆H₁₈N₂F₃", "bonded_neighbours_Å": {"Sc1": "F2 1.89, F3 1.89, F4 1.89, N5 2.32, N18 2.32"}, "bader_charges_e": {"Sc1": 2.12, "F2": -0.76, "F3": -0.76, "F4": -0.76, "N5": -1.1, "N18": -1.1}, "homo_lumo_gap_eV": {"r²SCAN+rVV10": 6.21, "HSE06-D3(BJ)": 6.78}, "positions_Å": "Sc1 9.64 9.32 9.36; F2 11.10 9.80 10.46; F3 8.53 7.85 9.82; F4 9.28 10.32 7.79; N5 11.01 7.91 8.15; C6 10.22 7.28 7.08; C7 12.10 8.70 7.57; C8 11.55 6.89 9.06; H9 9.81 8.06 6.44; H10 9.39 6.73 7.54; H11 10.83 6.60 6.48; H12 11.68 9.47 6.93; H13 12.78 8.07 6.98; H14 12.66 9.18 8.38; H15 12.10 7.38 9.85; H16 12.21 6.19 8.52; H17 10.72 6.33 9.49; N18 8.26 10.74 10.57; C19 8.79 12.10 10.46; C20 6.91 10.67 9.99; C21 8.24 10.29 11.96; H22 8.81 12.40 9.42; H23 9.80 12.12 10.87; H24 8.16 12.81 11.02; H25 6.95 10.97 8.95; H26 6.21 11.32 10.54; H27 6.55 9.64 10.05; H28 7.88 9.27 12.01; H29 7.60 10.94 12.58; H30 9.26 10.32 12.36"}, {"state": "ScF₃", "formula": "ScF₃", "bonded_neighbours_Å": {"Sc1": "F3 1.84, F4 1.84, F2 1.84"}, "bader_charges_e": {"Sc1": 2.16, "F4": -0.72}}, {"state": "the surface without its Sc atom and 3 F, with its other metal atoms free to change sites", "formula": "Sc₂₉F₈₇", "other_starts_relaxed_by_dft_lie_higher_by_eV": [0.77, 0.79, 0.99, 1.0, 1.0, 1.1, 1.26], "bonded_neighbours_Å": {"Sc29": "F69 1.92, F96 1.96, F97 2.02, F91 2.02, F95 2.12", "F95": "Sc22 2.11, Sc29 2.12", "F69": "Sc29 1.92, Sc13 2.10", "F97": "Sc29 2.02, Sc23 2.17", "F96": "Sc29 1.96, Sc25 2.12", "F91": "Sc29 2.02, Sc26 2.12", "Sc26": "F81 1.95, F103 2.03, F104 2.04, F98 2.08, F109 2.09, F91 2.12", "Sc21": "F63 1.96, F105 2.04, F93 2.07, F107 2.10, F108 2.10, F92 2.10"}, "gap_eV": {"r²SCAN+rVV10": 5.53, "HSE06-D3(BJ)": 7.13}, "dipole_e_Å": 1.14}]}, "notes_on_the_results": {"doubts": ["In the surface without its Sc atom and 3 F, 3 atoms that lay over 6 Å from the site have moved by over 0.9 Å, so its energy includes a wider rearrangement, and may depend on the cell.", "Against the bulk crystal the vacancy costs 1.28 eV in r²SCAN+rVV10 but 1.83 in HSE06-D3(BJ), so its form may be peculiar to the former."]}, "run_times": ["r²SCAN+rVV10 relaxation in our DFT code, with the learned potential PET-MAD choosing the steps, 21 runs (116 to 146 atoms): 44 to 341 s each on 16 vCPUs (AMD EPYC, AMD EPYC 9755, Intel Xeon).", "r²SCAN+rVV10 single point in our DFT code, with a search for lower electronic states, 21 runs (116 to 146 atoms): 87 to 439 s each on 16 vCPUs (AMD EPYC, AMD EPYC 9755, Intel Xeon).", "search for low forms with the learned potential PET-MAD and D3(BJ), 5 runs (116 to 146 atoms): 1,313 to 5,744 s each on 16 vCPUs (AMD EPYC, Intel Xeon).", "search for low forms with the learned potential PET-MAD and D3(BJ), 3 runs (116 to 120 atoms): 1,536 to 3,007 s each on 32 vCPUs (AMD EPYC).", "rev-vdW-DF2 single point in our DFT code, with a search for lower electronic states, 5 runs (116 to 146 atoms): 55 to 125 s each on 16 vCPUs (AMD EPYC, AMD EPYC 9755, Intel Xeon 6975P-C).", "RPBE single point in our DFT code, with a search for lower electronic states, 5 runs (116 to 146 atoms): 38 to 211 s each on 16 vCPUs (AMD EPYC, AMD EPYC 9755, Intel Xeon).", "HSE06-D3(BJ) single point in our DFT code, with a search for lower electronic states, 4 runs (116 to 133 atoms): 18 to 24 s each on one H100.", "ωB97M-V single point in our DFT code, with a search for lower electronic states (120 atoms): 54 s on one H200.", "ωB97M-V single point in our DFT code, with a search for lower electronic states, 4 runs (116 to 146 atoms): 52 to 61 s each on one H100.", "HSE06-D3(BJ) single point in our DFT code, with a search for lower electronic states (146 atoms): 896 s on 16 vCPUs (AMD EPYC 9755).", "a run of our DFT code that needed more memory (146 atoms): 738 s on 16 vCPUs (AMD EPYC).", "search for a molecule's low forms with the learned potential OrbMol-v2, 3 runs (4 to 30 atoms): 13 to 135 s each on 8 vCPUs (AMD EPYC).", "r²SCAN+rVV10 relaxation of a molecule in our DFT code, with the learned potential OrbMol-v2 choosing the steps, 3 runs (4 to 30 atoms): 16 to 56 s each on 16 vCPUs (AMD EPYC).", "r²SCAN+rVV10 single point of a molecule in our DFT code, with a search for lower electronic states, 2 runs (4 to 13 atoms): 37 to 40 s each on 8 vCPUs (AMD EPYC).", "rev-vdW-DF2 single point of a molecule in our DFT code, with a search for lower electronic states, 2 runs (4 to 13 atoms): 20 to 22 s each on 8 vCPUs (AMD EPYC).", "RPBE single point of a molecule in our DFT code, with a search for lower electronic states, 2 runs (4 to 13 atoms): 9 to 11 s each on 8 vCPUs (AMD EPYC).", "HSE06-D3(BJ) single point of a molecule in our DFT code, with a search for lower electronic states, 2 runs (4 to 13 atoms): 24 to 30 s each on 8 vCPUs (AMD EPYC).", "ωB97M-V single point of a molecule in our DFT code, with a search for lower electronic states, 2 runs (4 to 13 atoms): 60 to 89 s each on 8 vCPUs (AMD EPYC).", "r²SCAN+rVV10 single point of a molecule in our DFT code, with a search for lower electronic states (30 atoms): 93 s on 16 vCPUs (AMD EPYC).", "rev-vdW-DF2 single point of a molecule in our DFT code, with a search for lower electronic states (30 atoms): 60 s on 16 vCPUs (AMD EPYC 9755).", "RPBE single point of a molecule in our DFT code, with a search for lower electronic states (30 atoms): 21 s on 16 vCPUs (AMD EPYC).", "HSE06-D3(BJ) single point of a molecule in our DFT code, with a search for lower electronic states (30 atoms): 11 s on one H100.", "ωB97M-V single point of a molecule in our DFT code, with a search for lower electronic states (30 atoms): 25 s on one H100.", "r²SCAN+rVV10 single point of the bulk crystal in our DFT code, with a search for lower electronic states (4 atoms): 5 s on 16 vCPUs (AMD EPYC).", "rev-vdW-DF2 single point of the bulk crystal in our DFT code, with a search for lower electronic states (4 atoms): 4 s on 16 vCPUs (AMD EPYC).", "RPBE single point of the bulk crystal in our DFT code, with a search for lower electronic states (4 atoms): 5 s on 16 vCPUs (AMD EPYC).", "HSE06-D3(BJ) single point of the bulk crystal in our DFT code, with a search for lower electronic states (4 atoms): 13 s on one H200.", "ωB97M-V single point of the bulk crystal in our DFT code, with a search for lower electronic states (4 atoms): 16 s on one H200."]}